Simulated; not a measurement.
{"formula": "Ag3MnBr6Cl2", "space_group": "C2/m", "property": "band gap", "method": {"name": "HSE06, without phonons or spin–orbit coupling", "program": "dft", "known_error": "We have no test on such magnets, and in our tests on 44 magnetic insulators of 3d metals HSE06 missed the measured gap by 0.7 eV on average."}, "notes": ["Whether the gap is direct is judged in the zone of the magnetic cell, which is twice as large as the crystal's primitive cell and folds its bands.", "HSE06 can hold up moments and open a false gap in a compound that is really a metal, as many with one d electron or a mixed valence are.", "The remaining notes are on the crystal's structure and ground state.", "r²SCAN+U+rVV10 can choose the wrong magnetic order, or give one to a crystal that really has none."], "caution": "The crystal's structure or ground state is in some doubt; see the notes after the results.", "values": {"band_gap_eV": 0.22, "gap_type": "indirect", "least_direct_gap_eV": 0.48, "sizes_of_the_largest_moments_within_atomic_spheres_μB": {"Mn": 4.5, "Ag": 0.3, "Br": 0.24, "Cl": 0.12}}, "structure": {"cell": {"a": 12.984, "b": 7.862, "c": 6.023, "beta": 92.52}, "sites": [["Ag", "2a", 0, 0, 0], ["Ag", "4f", 0.25, 0.25, 0.5], ["Mn", "2d", 0, 0.5, 0.5], ["Br", "4i", 0.3362, 0, 0.7435], ["Br", "8j", 0.0912, 0.2589, 0.7534], ["Cl", "4i", 0.1541, 0, 0.2394]], "relaxed_in": "r²SCAN+U+rVV10 (U = 1.7 eV on Mn)", "starting_structure": "a calculated one from the Alexandria database"}, "ground_state": {"method": "r²SCAN+U+rVV10", "program": "dft", "energy_above_hull_meV_per_atom": 79, "band_gap_eV": 0.0, "magnetic_order": "antiferromagnetic"}, "notes_on_the_results": {"notes": ["The remaining notes are on the crystal's structure and ground state.", "The crystal's relaxation moved far from the starting structure.", "The crystal comes out as a metal with its U, which suits insulators: a U favours moments, and an order of charges or orbitals that would open a gap can be missed."]}, "run_times": {"this_property": ["HSE06 single point with band energies, 3 runs (24 atoms, 30 k-points, spin-polarised): from 2.8 min (bands at 9 k-points) to 3.9 min (bands at 12 k-points) on 32 vCPUs (Intel Xeon), summing to 10 min.", "PBEsol+U single point, 2 runs (24 atoms, 4 k-points, spin-polarised): 14 to 26 s each on 4 vCPUs (Intel Xeon).", "PBEsol+U search for the lowest filling of the orbitals (24 atoms, 4 k-points, spin-polarised, light settings): 33 s on 4 vCPUs (Intel Xeon).", "Together these used 5.4 vCPU-hours."]}}